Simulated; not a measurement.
{"material": "amorphous Si₇₄Zr₂₁B₅ oxynitride with 19% N", "family": "silicate glasses and oxynitrides", "design": {"base": "Si", "second": "B", "second_percent": 5, "third": "Zr", "third_percent": 21, "fourth": null, "fourth_percent": 0, "nitrogen": 19}, "nominal_atomic_percent": {"B": 1.78, "N": 12.22, "O": 52.11, "Si": 26.39, "Zr": 7.49}, "method": "One cell of this glass, which learned potentials quenched from the melt and DFT then relaxed. One cell's values scatter about the glass's. Springs kept the hot anions from pairing. So fast a quench leaves more disorder than a real glass has, and the composition may really crystallise or unmix. VASP then calculated the cells in r²SCAN+rVV10 at one k-point, without spin. A cell counts as relaxed if no force is over 0.15 eV/Å. A learned potential proposes how the ions follow a strain or a field, and directions in which it slides are pinned. That can leave one cell's modulus a fifth too high. The moduli are Voigt's averages, an upper bound. Neighbours are counted within 1.32 times the cation's usual distance to its three nearest anions, and their means are over the cations. The mean bond length averages each kind of bond's median. The formation energy is from the elements' crystals and molecules, whose runs had their own cutoff and k-meshes, with no correction. The electrons' responses are plain r²SCAN's. The spectrum is of independent electrons on a finer mesh, with the empty bands raised by HSE06's shift. Tauc's line is fitted where α is 30,000 to 200,000 per cm, and no gap is given where it ends well below the cells' lowest transitions. The index is at 633 nm, from ε∞ in a finite field, with that spectrum's dispersion.", "check_against_measurements": {"summary": "Against measurements on dense films and bulk glasses of oxides and oxynitrides, this method's mean error, and its root-mean-square error in a change, were: density 1% low and 5% (45 cases); Young's modulus 18% low and 21% (29 cases); index 1% high and 3% (34 cases); dielectric constant κ 3% low and 37% (76 cases); Tauc gap 13% low and 23% (31 cases, and 1 with no value). Over amorphous materials of all sorts, they were 1% high and 2% for 50 bond lengths, and 1% high and 13% for 53 coordination numbers. No formation energy or thermal conductivity was compared.", "properties": {"density": {"bar": "met", "least_change_taken_as_resolved": "12%"}, "Young's modulus": {"bar": "missed, with an error in a change of 21% (23% among films), against a bar of 11% and 64% for predicting no change", "least_change_taken_as_resolved": "26%"}, "refractive index": {"bar": "missed, with an error in a change of 4.1% among films, against a bar of 3.5% and 19% for predicting no change", "least_change_taken_as_resolved": "7%"}, "dielectric constant κ": {"bar": "missed, with an error in a change of 37% (45% among films), against a bar of 15% and 90% for predicting no change", "least_change_taken_as_resolved": "57%"}, "Tauc gap": {"bar": "missed, with an error in a change of 23%, against a bar of 9% and 39% for predicting no change", "least_change_taken_as_resolved": "26%"}, "mean bond length": {"bar": "missed, with an error in a change of 2.7% among films, against a bar of 2% and 22% for predicting no change", "least_change_taken_as_resolved": "4%"}, "mean coordination number": {"bar": "missed, with an error in a change of 13% (15% among films), against a bar of 10% and 69% for predicting no change", "least_change_taken_as_resolved": "17%"}}}, "atoms_in_the_cell": {"B": 2, "N": 12, "O": 51, "Si": 26, "Zr": 7}, "density_g_per_cm3": 3.062, "youngs_modulus_gpa": 97.658, "mean_coordination": 4.343, "mean_bond_length_angstrom": 1.768, "formation_energy_ev_per_atom": -2.641, "static_dielectric_constant": 7.5, "refractive_index": 1.738, "tauc_gap_ev": 4.625, "bulk_modulus_gpa": 70.675, "shear_modulus_gpa": 38.457, "electronic_dielectric_constant": 2.95, "hse06_gap_between_levels_at_gamma_ev": 4.285, "failures": [], "structure_from_the_learned_potential": {"cubic_cell_side_angstrom": 10.874, "positions_angstrom": {"B": [[2.776, 9.379, 1.615], [9.847, 3.899, 6.359]], "N": [[7.328, 7.474, 8.936], [4.107, 6.828, 10.458], [4.459, 6.013, 2.313], [7.961, 9.547, 2.563], [6.49, 4.37, 2.324], [7.513, 4.999, 10.674], [5.107, 9.308, 9.453], [3.267, 3.921, 1.441], [10.488, 0.926, 5.928], [4.652, 8.19, 4.313], [7.01, 2.697, 9.018], [2.088, 2.351, 6.809]], "O": [[5.216, 3.885, 0.006], [7.424, 2.477, 0.77], [4.156, 1.21, 9.937], [2.002, 1.382, 4.177], [2.272, 6.398, 4.076], [9.34, 3.985, 1.619], [5.431, 8.495, 1.428], [1.733, 9.097, 8.458], [9.462, 5.173, 6.554], [0.956, 7.573, 10.394], [6.667, 0.351, 10.302], [3.013, 8.124, 2.219], [3.229, 9.469, 0.341], [6.542, 10.527, 4.676], [0.949, 4.72, 2.897], [10.433, 6.449, 4.431], [0.44, 1.567, 2.181], [10.59, 3.239, 7.341], [4.638, 7.074, 7.853], [9.589, 6.346, 10.208], [3.896, 0.555, 5.691], [5.708, 0.681, 7.853], [6.296, 8.95, 7.05], [3.21, 4.657, 9.031], [2.281, 10.467, 2.215], [0.924, 5.285, 0.476], [8.377, 7.378, 5.912], [9.191, 1.319, 10.158], [9.386, 3.236, 5.257], [7.849, 1.614, 6.564], [3.927, 3.0, 4.79], [8.081, 5.352, 4.25], [8.917, 10.444, 8.214], [10.242, 8.092, 8.334], [1.881, 6.862, 6.798], [0.636, 5.374, 8.745], [3.695, 4.942, 6.449], [6.641, 7.1, 3.047], [5.685, 5.073, 8.684], [1.012, 4.554, 5.518], [10.695, 9.987, 10.149], [8.563, 1.055, 3.993], [9.013, 9.745, 5.212], [7.8, 7.542, 0.709], [0.346, 0.979, 8.491], [5.522, 5.24, 4.817], [0.59, 9.173, 6.094], [0.27, 10.284, 3.757], [3.236, 8.829, 6.355], [1.31, 2.732, 10.623], [5.774, 3.159, 6.627]], "Si": [[9.972, 0.249, 9.226], [5.307, 0.182, 9.405], [9.011, 1.673, 5.414], [1.242, 0.504, 3.067], [5.845, 8.149, 8.393], [6.635, 5.523, 3.582], [8.012, 6.611, 10.276], [7.789, 3.999, 1.215], [4.897, 4.533, 1.573], [6.586, 2.031, 7.475], [0.523, 1.774, 7.102], [4.415, 8.443, 10.754], [4.32, 5.917, 9.075], [2.95, 1.817, 5.411], [1.772, 8.496, 6.97], [10.581, 10.23, 5.26], [0.446, 8.72, 9.378], [7.986, 10.367, 3.966], [0.885, 5.544, 4.302], [4.635, 7.651, 2.72], [4.797, 4.012, 5.678], [7.617, 1.649, 10.287], [0.281, 6.105, 10.11], [7.175, 8.291, 1.965], [6.428, 4.135, 9.734], [9.067, 6.119, 5.273]], "Zr": [[1.739, 4.54, 7.363], [8.515, 8.586, 7.478], [0.342, 3.366, 1.408], [3.66, 6.903, 5.6], [2.444, 5.843, 1.829], [5.017, 9.842, 5.609], [3.203, 2.961, 10.413]]}}, "structure_relaxed_by_dft": {"cubic_cell_side_angstrom": 10.879, "positions_angstrom": {"B": [[2.784, 9.378, 1.629], [9.846, 3.902, 6.371]], "N": [[7.341, 7.468, 8.929], [4.117, 6.83, 10.459], [4.447, 6.012, 2.318], [7.953, 9.552, 2.558], [6.49, 4.382, 2.313], [7.521, 4.999, 10.663], [5.111, 9.311, 9.455], [3.261, 3.949, 1.42], [10.49, 0.928, 5.933], [4.637, 8.194, 4.327], [7.017, 2.689, 9.014], [2.092, 2.359, 6.825]], "O": [[5.223, 3.882, 10.873], [7.421, 2.49, 0.76], [4.172, 1.203, 9.939], [1.996, 1.383, 4.203], [2.272, 6.402, 4.089], [9.344, 4.002, 1.619], [5.427, 8.498, 1.435], [1.74, 9.105, 8.47], [9.461, 5.183, 6.56], [0.969, 7.57, 10.399], [6.685, 0.344, 10.3], [3.015, 8.107, 2.215], [3.226, 9.468, 0.349], [6.539, 10.518, 4.68], [0.941, 4.731, 2.887], [10.443, 6.459, 4.443], [0.483, 1.573, 2.17], [10.594, 3.241, 7.35], [4.641, 7.076, 7.854], [9.597, 6.371, 10.239], [3.907, 0.569, 5.706], [5.716, 0.667, 7.849], [6.311, 8.949, 7.061], [3.206, 4.667, 9.032], [2.32, 10.463, 2.262], [0.923, 5.284, 0.475], [8.375, 7.392, 5.906], [9.204, 1.324, 10.177], [9.384, 3.238, 5.267], [7.846, 1.606, 6.559], [3.919, 3.013, 4.786], [8.093, 5.359, 4.245], [8.917, 10.452, 8.233], [10.251, 8.094, 8.34], [1.878, 6.865, 6.813], [0.616, 5.366, 8.749], [3.699, 4.945, 6.456], [6.629, 7.101, 3.042], [5.682, 5.066, 8.677], [1.003, 4.549, 5.516], [10.704, 9.988, 10.167], [8.559, 1.05, 3.997], [9.018, 9.753, 5.212], [7.775, 7.534, 0.706], [0.344, 0.977, 8.499], [5.532, 5.236, 4.813], [0.598, 9.183, 6.098], [0.268, 10.295, 3.753], [3.243, 8.834, 6.363], [1.313, 2.744, 10.602], [5.761, 3.153, 6.635]], "Si": [[9.981, 0.249, 9.243], [5.318, 0.173, 9.406], [9.012, 1.672, 5.416], [1.26, 0.504, 3.079], [5.854, 8.144, 8.402], [6.648, 5.521, 3.581], [8.011, 6.614, 10.275], [7.794, 4.011, 1.208], [4.892, 4.54, 1.565], [6.587, 2.026, 7.473], [0.524, 1.774, 7.111], [4.416, 8.446, 10.757], [4.324, 5.917, 9.074], [2.952, 1.828, 5.428], [1.775, 8.503, 6.979], [10.588, 10.238, 5.262], [0.452, 8.724, 9.39], [7.985, 10.366, 3.967], [0.885, 5.542, 4.299], [4.648, 7.64, 2.739], [4.798, 4.017, 5.679], [7.626, 1.65, 10.289], [0.277, 6.105, 10.115], [7.167, 8.296, 1.958], [6.435, 4.132, 9.726], [9.072, 6.131, 5.277]], "Zr": [[1.733, 4.549, 7.365], [8.526, 8.601, 7.476], [0.343, 3.367, 1.389], [3.66, 6.906, 5.607], [2.432, 5.882, 1.825], [5.024, 9.855, 5.638], [3.211, 2.964, 10.4]]}}, "run_times": ["melt and quench on the learned potential PET-MAD-S 1.6 (with VASP's single points, to correct its pressure), 6 runs (98 to 101 atoms): 10,072 to 12,239 s each on 4 vCPUs (AMD EPYC).", "r²SCAN+rVV10 relaxation in VASP, 6 runs (98 to 101 atoms): 242 to 952 s each on 16 vCPUs (AMD EPYC, Intel Xeon).", "r²SCAN response to a field in VASP, 4 runs (98 to 101 atoms): 799 to 1,917 s each on 16 vCPUs (AMD EPYC, Intel Xeon).", "r²SCAN+rVV10 force constants in VASP, 4 runs (98 to 101 atoms): 268 to 687 s each on 16 vCPUs (AMD EPYC).", "r²SCAN+rVV10 elastic constants in VASP, 6 runs (98 to 101 atoms): 547 to 1,282 s each on 16 vCPUs (AMD EPYC, Intel Xeon).", "HSE06 levels in VASP, 4 runs (98 to 101 atoms): 141 to 304 s each on 16 vCPUs (AMD EPYC, Intel Xeon).", "r²SCAN optical spectrum in VASP, 4 runs (98 to 101 atoms): 346 to 1,147 s each on 16 vCPUs (AMD EPYC, Intel Xeon)."]}